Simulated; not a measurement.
{"subject": "Segregation of C as an interstitial to the metastable form of the Σ5 (310)[001] symmetric tilt boundary of CuAl2 (θ phase)", "series": ["Guests as interstitials at the metastable form of the Σ5 (310)[001] symmetric tilt boundary of CuAl2 (θ phase), in which the guest changes", "C as an interstitial at the grain boundaries of CuAl2 (θ phase), in which the boundary changes"], "method": "Plane-wave PAW r²SCAN, at a cutoff of 450 eV, with no spin–orbit coupling, zero-point energy or entropy. The periodic cell has 168 sites and one guest for every 0.91 nm² of the boundary, 9.6 Å from its images. Its size is fixed, and its second boundary, whose atoms are held, is 13.4 Å away. The learned potential PET-MAD proposed forms at the boundary from 66 starts. r²SCAN relaxed 8 of those forms, mostly the likeliest to be lowest. The perfect crystal, in a cell of 96 sites, was searched likewise. The potential also started the guest on the host's sites, with that atom pushed into a hole or onto the face, and in further holes. Forms that DFT found lower from those are included. Throughout, the perfect crystal included, the guest is an added atom. It may prefer another sort of site, which isn't compared here. A guest beside a vacancy wasn't tried, and a large one may lie lower there. Relaxations ran to 0.015 eV/Å, looser than the program's default, on 4 k-points with a Gaussian smearing of 0.25 eV. Each energy is a single point on 23 k-points, at a smearing of 0.15 eV, with a search for lower electronic states, extrapolated to no smearing. In those the program solves a few k-points and interpolates to the rest, which isn't its default, and the search's trials take a coarser mesh. The other cells' meshes are about as dense. The other methods are such single points on r²SCAN's lowest structures, scaled to their own volume of CuAl2: PBEsol (390 eV, lengths × 1.0011) and RPBE (390 eV, lengths × 1.0199). Neighbours are an element's atoms up to 1.25 times as far as its nearest. A Bader charge is left out where the program warned that the basins are ill-defined. A segregation energy is a form's energy less that of the guest's lowest form in the perfect crystal, so a negative one means that the boundary binds it. Whether the guest would dissolve or precipitate isn't tested.", "known_errors": "In our tests on 6 cases in conducting compounds, twice the area moved the lowest segregation energy by 0.03 eV on average (3% of the mean size, and at most 0.05 eV), and the change in the work of separation by 0.02 eV on average (2% of the mean size, and at most 0.03 eV). Harder searches on other potentials found a form over 0.05 eV lower, in the bulk or at the boundary, in 1 of 20 random cases, and on the faces in 1 of 20. The wider cells were of NiAl, RuAl and TiN, the searches were in those, ZrN and TaN, and neither had a silicide or an antisite. An added guest in a conducting compound has many forms. ", "lab_check": "Too few measurements could be compared to pass or fail our segregation energies in conducting compounds. Against the only one, a loosely measured free energy in NiAl, r²SCAN bound the guest too strongly, by 438% of the measured size.", "clean_boundary": {"method": "r²SCAN", "crystal": "θ phase", "sigma": 5, "disorientation_deg": 36.87, "energy_J_m2": 0.562, "excess_volume_A": 0.13, "work_of_separation_J_m2": 2.14, "roomiest_hole_radius_A": 2.15, "roomiest_hole_radius_in_the_bulk_A": 1.85, "repeat_in_coincidence_cells": 1, "found_by": "A search of 3,098 trials on interatomic potentials, ranked by the learned PET-MAD, varied the grains' slide, the boundary's number of atoms and its repeat, at the crystal's composition. r²SCAN relaxed the lowest candidates, and this is the lowest of those that ended soundly, or the simplest that ties with it. "}, "doubts": ["Some of these results are doubtful; see the notes after them."], "in_the_perfect_crystal": [{"form": "interstitial", "r²SCAN": {"nearest_site_of_the_clean_cell_A": 1.79, "guest_to_neighbours_A": {"Al": [1.95, 1.95, 1.96, 1.96]}, "guest_Voronoi_volume_A3": 10.8, "largest_move_of_the_host_A": 0.16, "guest_Bader_charge_e": -2.75}}], "at_the_boundary": [{"form": "interstitial, 1.0 Å from the plane", "such_places_per_nm2": 4.39, "r²SCAN": {"nearest_site_of_the_clean_cell_A": 1.68, "guest_to_neighbours_A": {"Al": [2.01, 2.05, 2.05, 2.1, 2.12]}, "guest_Voronoi_volume_A3": 11.4, "largest_move_of_the_host_A": 0.91, "segregation_energy_eV": -0.68}}, {"form": "interstitial, 0.5 Å from the plane", "such_places_per_nm2": 4.39, "r²SCAN": {"nearest_site_of_the_clean_cell_A": 1.52, "guest_to_neighbours_A": {"Al": [2.01, 2.05, 2.07, 2.08, 2.16]}, "guest_Voronoi_volume_A3": 11.2, "largest_move_of_the_host_A": 1.1}}, {"form": "interstitial, 1.9 Å from the plane", "such_places_per_nm2": 4.39, "r²SCAN": {"nearest_site_of_the_clean_cell_A": 1.53, "guest_to_neighbours_A": {"Al": [1.96, 2.0, 2.0, 2.02, 2.06]}, "guest_Voronoi_volume_A3": 10.2, "largest_move_of_the_host_A": 0.99, "guest_Bader_charge_e": -3.1}}, {"form": "interstitial, 2.4 Å from the plane", "such_places_per_nm2": 4.39, "r²SCAN": {"nearest_site_of_the_clean_cell_A": 1.61, "guest_to_neighbours_A": {"Al": [1.96, 1.98, 2.01, 2.03], "Cu": [2.27]}, "guest_Voronoi_volume_A3": 10.2, "largest_move_of_the_host_A": 0.96, "guest_Bader_charge_e": -2.88, "segregation_energy_eV": 0.0}}, {"form": "interstitial, 3.7 Å from the plane", "such_places_per_nm2": 4.39, "r²SCAN": {"nearest_site_of_the_clean_cell_A": 1.64, "guest_to_neighbours_A": {"Al": [1.94, 1.94, 2.01, 2.02], "Cu": [2.3]}, "guest_Voronoi_volume_A3": 10.2, "largest_move_of_the_host_A": 0.31, "guest_Bader_charge_e": -2.75}}], "lowest_form": {"segregation_energy_eV": {"r²SCAN": -0.68, "PBEsol": -0.56, "RPBE": -0.47}, "agreement": "The methods agree on the sign. In r²SCAN, PBEsol and RPBE the boundary binds the guest. They span 0.21 eV, or 31% of the largest."}, "cohesion": {"method": "The cell is parted at the weakest cut that was found for the clean boundary (others may be as weak) by 13 Å of vacuum, with a dipole correction, and relaxed. The change in the work of separation is the guest's energy on the faces less that in its lowest form at the boundary (Rice and Wang's measure), so a positive one strengthens it and a negative one embrittles it. This is ideal brittle parting, with no plasticity, and it matters only as far as the guest gathers there. r²SCAN relaxed 7 of the potential's forms on the faces.", "lab_check": "Too few measurements could be compared to pass or fail our changes to cohesion in conducting compounds. r²SCAN had the right sign for 0 of 2 guests that mechanical tests find to strengthen NiAl's boundaries, or for 2 of 2 with the guest left where the cut finds it. No other compound was checked.", "doubts": ["Some of these results are doubtful; see the notes after them."], "with_the_guest_in_its_lowest_form_on_or_just_under_either_face": {"form": "added, 0.6 Å beneath the outermost plane of a face that ends in Al and Cu, though open to the vacuum, with an atom or more of the host on another's site", "r²SCAN": {"site_without_the_guest": {"neighbours": "2 Cu at a mean 2.57 Å and 8 Al at a mean 2.92 Å"}, "guest_to_the_pushed_atom_A": 4.48, "guest_off_that_site_A": 1.47, "guest_to_neighbours_A": {"Al": [1.98, 2.01, 2.04, 2.09, 2.1]}, "largest_move_of_the_host_but_for_the_pushed_atom_A": 2.06, "guest_Bader_charge_e": -3.2, "change_in_work_function_eV": -0.18, "segregation_energy_eV": -0.83}}, "with_the_guest_left_where_that_cut_finds_it": {"form": "added, 0.7 Å beneath the outermost plane of a face that ends in Al and Cu, though open to the vacuum", "r²SCAN": {"guest_to_neighbours_A": {"Al": [1.97, 1.97, 2.07, 2.08, 2.1]}, "largest_move_of_the_host_A": 0.84, "guest_Bader_charge_e": -3.2, "change_in_work_function_eV": 0.01}, "change_in_work_of_separation_eV_per_guest": {"r²SCAN": 0.16, "PBEsol": -0.06, "RPBE": 0.05}}, "notes_on_the_results": {"doubts": ["In a form that counts on the faces, the pushed Al atom lies 4.5 Å from the guest. So they're nearly two separate defects, which may gain more by parting further than was allowed."]}}, "structure": {"about": "The lowest form at the boundary, relaxed in r²SCAN, in Å, from the guest outwards. The boundary is normal to z.", "cell": [[9.599, 0.0, 0.0], [-2.4, 9.489, 0.0], [0.0, 0.0, 26.826]], "atoms": "C 0.00 0.00 0.00; Al 1.40 1.44 0.11; Al -1.19 1.60 0.49; Al -0.77 -1.23 1.45; Al 1.21 -1.31 -1.11; Al -0.97 0.26 -1.86; Cu 0.21 2.67 -1.78; Al 1.57 0.73 2.73; Cu 0.22 -3.23 0.16; Al -3.44 0.66 -0.49; Cu 0.30 2.80 2.24; Al -0.93 -2.92 -2.10; Cu -2.17 2.49 -1.74; Cu 0.22 -1.20 -3.54; Cu -2.12 -3.09 0.16; Al 1.38 1.07 -3.36; Al 1.50 -2.57 2.47; Cu 2.63 -2.95 0.22; Cu 2.63 2.56 -1.70; Al -3.36 -1.69 -1.51; Cu 0.30 -0.92 3.94; Al -3.32 0.65 2.25; Al -0.93 1.34 3.90; Al 3.95 1.46 0.60; Cu -2.14 2.89 2.34; Al 3.82 0.33 -2.01; Al 3.87 -1.18 1.65; Cu -2.16 -1.22 -3.64; Cu -2.08 -0.88 3.88; Cu 2.67 2.85 2.27; Cu 2.59 -1.17 -3.52; Al 1.43 4.32 -0.43; Al -0.88 4.46 1.01; Al -3.29 -2.47 2.36; Al -0.93 -4.25 2.23; Al -3.37 1.01 -3.43; Cu 2.74 -0.92 4.02; Al -0.96 2.86 -4.00; Al 1.35 -4.62 -1.67; Al 3.75 -2.80 -2.04; Al -3.35 3.87 -0.06; Al -0.96 0.41 -5.15; Al 1.43 -3.40 -3.99; Al -0.89 -3.04 4.50; Cu -4.59 2.53 -1.72; Al 1.45 4.26 -3.33; Al 1.50 3.16 4.51; Al 3.98 1.36 3.92; Cu -4.50 2.91 2.29; Cu 5.02 -3.01 0.20; Al 1.52 0.70 5.64; Al -3.28 -4.64 -1.66; Al -0.89 4.52 3.84; Cu -4.47 -0.88 3.94; Al -0.96 -2.76 -5.27; Al 1.43 -0.99 -5.81; Al 3.86 -4.32 2.18; Al 3.82 2.83 -3.97; Al -3.37 -3.42 -3.99; Al -3.36 4.15 -3.32; Cu 5.00 -1.23 -3.64; Al -0.89 -0.59 6.24; Al 1.45 2.24 -5.78; Al 1.51 -2.40 5.71; Al 3.83 0.41 -5.14; Al -3.31 3.17 4.54; Al -3.28 0.71 5.61; Al 3.92 -3.06 4.46; Al -3.37 -1.01 -5.87; Al -0.89 2.60 6.28; Al -3.29 -2.37 5.68; Al -3.35 2.25 -5.80; Al 3.82 -2.76 -5.27; Cu 0.25 4.50 -5.56; Al -5.77 4.50 1.01; Cu 0.26 0.64 -7.36; Al 3.94 -0.59 6.28; Cu -2.15 4.49 -5.56; Cu 2.65 4.48 -5.55; Cu 0.31 -4.65 6.04; Cu -2.14 0.63 -7.37; Al -0.94 2.90 -7.14; Cu 2.66 0.63 -7.35; Al 3.92 2.61 6.28; Cu -2.09 -4.63 6.04; Al -0.93 -1.63 -7.70; Cu 0.32 1.04 7.87; Al 1.47 -3.38 -7.14; Cu 2.71 -4.66 6.02; Al -0.88 -2.97 7.52; Cu -2.08 1.04 7.88; Al -5.70 4.59 3.83; Al 1.52 -1.19 8.11; Cu 2.72 1.05 7.89; Al 1.51 3.28 7.64; Cu -4.55 4.47 -5.55; Al -3.33 -3.40 -7.16; Al 3.86 2.89 -7.14; Cu -4.54 0.64 -7.37; Al 3.87 -1.63 -7.71; Al -3.28 -1.19 8.10; Al -3.28 3.27 7.64; Al 3.92 -2.99 7.52; Al 1.47 -0.98 -8.90; Cu -4.48 1.05 7.89; Cu 5.11 -4.65 6.01; Al -0.93 -4.73 -7.81; Al 1.48 2.30 -8.88; Al 1.52 -4.38 8.25; Al -0.88 -0.52 9.46; Al -3.33 -0.99 -8.90; Al -0.92 0.88 -9.55; Al -3.32 2.30 -8.88; Al -0.88 2.70 9.47; Al -3.29 -4.38 8.25; Al 3.86 -4.72 -7.81; Cu 0.29 -3.15 -9.45; Cu 0.32 -2.73 9.75; Cu -2.11 -3.14 -9.46; Al 3.92 -0.52 9.46; Cu 2.69 -3.13 -9.45; Cu -2.09 -2.72 9.75; Al 1.51 1.37 10.13; Al 3.88 0.88 -9.55; Al -0.90 4.13 -9.56; Cu 2.71 -2.73 9.75; Al 3.92 2.70 9.47; Al -3.29 1.37 10.14; Al 1.51 4.52 10.02; Al -0.90 -1.55 -11.01; Cu 5.09 -3.15 -9.46; Al 1.50 0.22 -11.18; Cu 5.12 -2.73 9.75; Cu 0.32 2.56 -11.10; Al 1.51 -1.06 11.32; Al -3.29 4.52 10.03; Cu -2.12 2.56 -11.10; Al -3.30 0.22 -11.18; Cu 2.68 2.56 -11.10; Al 3.90 -1.55 -11.01; Al -3.29 -1.06 11.33; Al -5.70 4.12 -9.55; Al -0.89 0.71 11.81; Al -0.90 -4.69 -11.07; Cu 0.30 3.03 11.73; Al -0.89 -2.33 11.91; Cu -4.48 2.56 -11.10; Al 1.50 -2.87 -11.83; Al 1.52 -4.20 11.44; Cu -2.08 3.02 11.74; Al -0.90 0.94 -12.33; Cu 2.72 3.03 11.74; Al 3.91 0.71 11.81; Al -3.30 -2.87 -11.83; Al -3.29 -4.20 11.44; Al 3.90 -4.69 -11.07; Al 3.91 -2.33 11.91; Cu -4.50 3.03 11.74; Al 3.90 0.94 -12.33; Cu 0.33 -0.95 -13.22; Cu -2.12 -0.95 -13.22; Al -0.90 3.94 -12.83; Al 1.50 1.57 13.34; Cu 2.68 -0.95 -13.22; Al -3.30 1.57 13.34; Al -0.90 -4.65 13.06; Cu -4.47 -0.95 -13.22; Al 3.90 -4.65 13.06; Al -5.70 3.94 -12.83"}, "notes_on_the_results": {"doubts": ["Some forms at the boundary were set aside, since their host stayed below the clean cell's energy without the guest. So that cell isn't its own lowest form."]}, "run_times": ["relaxations with the learned potential PET-MAD, which propose the guest's sites, 4 runs (96 to 168 atoms): 206 to 659 s each on 16 vCPUs (AMD EPYC).", "r²SCAN relaxation, 34 runs (96 to 169 atoms): 84 to 568 s each on 8 vCPUs (AMD EPYC, Intel Xeon).", "r²SCAN single point, with a search for lower electronic states, in the DFT code, 2 runs (96 to 97 atoms): 355 to 375 s each on 8 vCPUs (AMD EPYC).", "PBEsol stresses of the perfect crystal, for its lattice, in the DFT code (6 atoms): 51 s on 16 vCPUs (AMD EPYC).", "PBEsol single point, with a search for lower electronic states, in the DFT code, 2 runs (96 to 97 atoms): 161 to 174 s each on 8 vCPUs (AMD EPYC).", "RPBE stresses of the perfect crystal, for its lattice, in the DFT code (6 atoms): 49 s on 16 vCPUs (AMD EPYC).", "RPBE single point, with a search for lower electronic states, in the DFT code, 2 runs (96 to 97 atoms): 190 to 208 s each on 8 vCPUs (AMD EPYC).", "r²SCAN single point, with a search for lower electronic states, in the DFT code, 3 runs (168 to 169 atoms): 38 to 44 s each on one H200.", "r²SCAN single point, with a search for lower electronic states, in the DFT code, 5 runs (169 atoms): 571 to 1,245 s each on 16 vCPUs (AMD EPYC, Intel Xeon).", "PBEsol single point, with a search for lower electronic states, in the DFT code, 4 runs (168 to 169 atoms): 22 to 32 s each on one H200.", "RPBE single point, with a search for lower electronic states, in the DFT code, 4 runs (168 to 169 atoms): 20 to 31 s each on one H200.", "r²SCAN single point, with a search for lower electronic states, in the DFT code (169 atoms): 45 s on one H100.", "PBEsol single point, with a search for lower electronic states, in the DFT code (169 atoms): 28 s on one H100.", "RPBE single point, with a search for lower electronic states, in the DFT code (169 atoms): 26 s on one H100."]}